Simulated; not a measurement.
{"formula": "Pr2O3", "space_group": "P-3m1", "property": "relaxed structure and ground state", "method": {"name": "PBE0", "program": "our DFT code", "in_general": "The crystal is relaxed with density functional theory in our DFT code, a plane-wave PAW code, using PBE0, a hybrid functional with a quarter of exact exchange, with spin. DFT starts from a learned potential's guess (PET-MAD or PET-OMat) where that lies near the starting structure, and from the starting structure too where the guess goes far. A few collinear magnetic orders are tried wherever a moment survives, and the relaxation keeps the starting symmetry unless such an order lowers it. All this is at 0 K, for perfectly ordered crystals, without zero-point energy, spin–orbit coupling, a Hubbard U or long-range dispersion forces. Here r²SCAN relaxes each crystal first and searches its magnetic orders. PBE0 then relaxes it again on a coarser k-mesh, and its energy is corrected to the usual mesh by the change that r²SCAN shows between the two. In HSE06, where we tested it, that leaves an error of about 2 meV per atom in an insulator, and up to 20 in a metal. Where both functionals give a crystal no moments and a gap of over 0.15 eV, and r²SCAN shows that the coarser mesh displaces its structure, that is corrected in the same way.", "caveats": ["Holding 4f in the core can leave false steps in formation energy against La and Lu, which keep it in the valence. We haven't measured them in PBE0. A frozen 4f shell overstates the lanthanides' contraction. In our r²SCAN tests against measured cells, insulators' volumes were typically 2% too large with Pr or Nd and 1 to 2% too small with Dy to Tm, against 0.5% too large with Y, La or Lu.", "A structure of 1926 has it in P321. This is the accepted one, in P-3m1.", "Our PAW files hold the 4f electrons of Pr in the core, as those of a trivalent ion, so its 4f moments and levels are left out unless a method treats that shell by name."]}, "notes": ["Pr is calculated as trivalent, with its 4f electrons held in the core, so their moment and levels are left out. Its PAW file is pslibrary's, regenerated by Quantum ESPRESSO 7.5's atomic code with an added f projector that was set by agreement with VASP.", "Holding 4f in the core can leave false steps in formation energy against La and Lu, which keep it in the valence. We haven't measured them in PBE0. A frozen 4f shell overstates the lanthanides' contraction. In our r²SCAN tests against measured cells, insulators' volumes were typically 2% too large with Pr or Nd and 1 to 2% too small with Dy to Tm, against 0.5% too large with Y, La or Lu."], "values": {"volume_Å3_per_atom": 15.91, "density_g_per_cm3": 6.89, "formation_energy_eV_per_atom": -3.411, "band_gap_eV": 5.92, "least_direct_gap_eV": 6.29, "magnetic_order_without_4f_moments": "none"}, "structure": {"cell": {"a": 3.885, "c": 6.085}, "sites": [["Pr", "2d", "1/3", "2/3", 0.2481], ["O", "1a", 0, 0, 0], ["O", "2d", "1/3", "2/3", 0.6453]], "relaxed_in": "PBE0", "starting_structure": "a calculated one from the Materials Project", "before_relaxation": {"space_group": "P-3m1", "cell": {"a": 3.889, "c": 6.059}, "sites": [["Pr", "2d", "1/3", "2/3", 0.2472], ["O", "1a", 0, 0, 0], ["O", "2d", "1/3", "2/3", 0.6455]]}}, "notes_on_the_results": {"notes": ["Relaxed Pr₂O₃: space group P-3m1, 5 atoms in the primitive cell, 15.91 Å³ per atom, 6.89 g/cm³", "Neighbours: Pr has 7 O (3 at 2.33, 1 at 2.42 and 3 at 2.70 Å). O1 has 6 Pr at 2.70 Å. O2 has 4 Pr (3 at 2.33 and 1 at 2.42 Å). The shortest Pr–Pr distance is 3.76 Å.", "Formation energy: −3.411 eV per atom, from double hcp Pr (space group P6_3/mmc) and O₂ molecules.", "Magnetism: no moments. Pr's 4f moment is left out, since its 4f electrons are held in the core.", "r²SCAN had relaxed the crystal to 16.00 Å³ per atom.", "Band gap (PBE0): 5.92 eV, indirect, from Γ to K. The least direct gap is 6.29 eV, at K. On this structure r²SCAN's gap is 4.17 eV, and its least direct gap is 4.50 eV."]}, "run_times": {"this_calculation": ["Our DFT code, r²SCAN single point, 4 runs (5 atoms): from 3 s (48 k-points) to 7 s (576 k-points) on 4 vCPUs, summing to 22 s.", "Our DFT code, r²SCAN relaxation (5 atoms, 144 k-points, 7 steps): 11 s on 4 vCPUs (AMD EPYC).", "Our DFT code, PBE0 relaxation (5 atoms, 48 k-points, 5 steps): 47 s on 16 vCPUs (AMD EPYC).", "Our DFT code, r²SCAN single point with band energies, 2 runs (5 atoms, 144 k-points): 5 s (bands at 8 k-points) and 7 s (bands at 100 k-points) on 4 vCPUs (Intel Xeon).", "Our DFT code, PBE0 single point with band energies (5 atoms, 75 k-points, bands at 6 k-points): 31 s on 16 vCPUs (AMD EPYC).", "Together these used 24 vCPU-minutes."]}}